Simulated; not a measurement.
{"formula": "RbGeSbTe3", "space_group": "P2_1/m", "property": "Mössbauer parameters", "of": {"nucleus": "121Sb"}, "method": {"name": "r²SCAN+rVV10", "program": "dft", "known_error": "In our tests its isomer shifts missed 16 measured ones by 0.5 mm/s on average, and its quadrupole couplings missed 83 measured ones of various elements, three of them Sb's, by 10% in the median."}, "notes": ["The parameters are for atoms at rest. Velocities are for the γ ray of 37.13 keV. The coupling is eQVzz, for the ground level's tabulated quadrupole moment Q of −543 mb (Stone, IAEA, INDC(NDS)-0833, 2021).", "The isomer shift is against InSb, from the density at the nucleus by a straight line that is fitted to the measured shifts of 16 sites. In our tests that line put InSb itself at +0.47 mm/s, and not at zero. How well it ranks similar crystals hasn't been tested.", "Spin–orbit coupling is left out, which can move the gradients at and beside Sb and Te. In our tests it moved some heavy elements' by next to nothing, and Bi's in Bi₂Se₃ by over half.", "Where the asymmetry is near 1, the signs and Vzz's axis say little.", "The remaining notes are on the crystal's structure and ground state.", "Without spin–orbit coupling, a narrow gap in r²SCAN+rVV10 of a compound of Sb, Te, Hg or Tl can be too wide as well as too narrow."], "values": {"sites": {"Sb": {"isomer_shift_mm_per_s": -7.0, "quadrupole_coupling_mm_per_s": -1.04, "Vzz_1e21_V_per_m2": 2.38, "asymmetry": 0.81, "Vzz_axis": "at 45° to its shortest bond (to Te)"}}}, "structure": {"cell": {"a": 9.251, "b": 4.246, "c": 11.818, "beta": 111.51}, "sites": [["Rb", "2e", 0.2361, 0.25, 0.2879], ["Ge", "2e", 0.1164, 0.25, 0.549], ["Sb", "2e", 0.6323, 0.25, 0.1569], ["Te", "2e", 0.1112, 0.25, 0.7743], ["Te", "2e", 0.6203, 0.25, 0.9021], ["Te", "2e", 0.6699, 0.25, 0.4297]], "relaxed_in": "r²SCAN+rVV10", "starting_structure": "a calculated one from the Alexandria database"}, "ground_state": {"method": "r²SCAN+rVV10", "program": "dft", "energy_above_hull_meV_per_atom": 17, "magnetic_order": "none"}, "notes_on_the_results": {"notes": ["By Löwdin's projections, Sb's valence shell holds 1.95 s and 2.63 p electrons, of which the p orbital along the axis of Vzz holds 0.87 electrons, and the two across it 0.88 each on average. These counts move charge from anions to cations, so they compare only between sites with like neighbours, and to about 0.03 electron. In our tests an imbalance of under 0.2 electron followed the gradient poorly. In a few test crystals an s electron was worth about −19 mm/s of shift, and a p electron +1."]}, "run_times": {"this_property": ["r²SCAN+rVV10 single point with electric field gradients (12 atoms, 96 k-points): 23 s on 16 vCPUs (Intel Xeon).", "r²SCAN+rVV10 single point (12 atoms, 96 k-points): 22 s on 16 vCPUs (Intel Xeon).", "Together these used 12 vCPU-minutes."]}}